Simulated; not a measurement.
{"molecule": "PtOCl2", "what": "How dichlorooxoplatinum ionises, takes up an electron and breaks into ions, in the gas", "formula": "Cl2OPt", "about": "Each species is calculated as one molecule in vacuum, in its lowest form found. Molecules are chosen to fill series, and some have never been made.", "series": ["The ions of MOCl2, in the gas", "The ions of Pt(O)X2, in the gas", "The ions of PtOClₙ, in the gas", "Ions by the loss of O from MOCl2, in the gas", "Ions by the loss of O from Pt(O)X2, in the gas", "Ions by the loss of O from PtOClₙ, in the gas", "Ions by the loss of Cl from MOCl2, in the gas", "Ions by the loss of X from Pt(O)X2, in the gas"], "method": {"program": "PySCF 2.15.1, with density fitting. Our own code converges most of its orbitals, by direct minimisation, moves the atoms, and does some of its sums in a faster order.", "structures": "Relaxed in ωB97X-D3(BJ) and def2-TZVP (def2-SVP on C and H past 12 atoms), with core potentials beyond Kr, and with diffuse s and p functions for an anion. Differences of its forces gave the harmonic vibrations. Hirshfeld's charges and spins rest on spherical, spin-restricted Hartree–Fock atoms in their ground configurations, with fractional fillings.", "search": "A neutral's shapes, conformers and spins were searched with the learned potential OrbMol-v2, and then with DFT. Each ion was relaxed in its likely spins, first in def2-SVP, from the neutral's structure, from forms that the potential proposed and, with up to 8 atoms, from stretched and bent ones. It's the lowest form that any start reached, even if its bonds changed. Other isomers weren't searched for, and may lie lower.", "energies": "Differences of single points on those structures, with all electrons and scalar relativity (X2C), in x2c-TZVPPall with diffuse s, p and d functions (on H, x2c-TZVPall with a diffuse s). Each electronic state is the lowest found in ωB97X-D3(BJ), and the other methods start from it. Open shells are unrestricted, and so is a singlet where that was found to lower it. The main method is ωB97M-V, whose VV10 term is added after convergence, and B2GP-PLYP is a double hybrid. Each species has the spin that is lowest in ωB97M-V, unless all three other functionals put another lower. PBE0, and r²SCAN more so, tend to spread a hole or an extra electron too widely, which makes such ions too stable. An anion counts only if it holds its electron, in ωB97M-V and at its own structure, since the energy of one that doesn't depends on the basis.", "CCSD(T)": "On BHandHLYP's determinant of the same state, in x2c-QZVPPall with diffuse s to f functions (on H, x2c-TZVPPall with diffuse s and p). The empty orbitals are cut to the natural ones with fillings over about 10⁻⁴, and MP2 adds the rest. The valence is correlated, with the outer core of groups 1 to 12 and the filled d shell of groups 13 and 14. It isn't extrapolated to a complete basis.", "shared_terms": "Every method's value includes the same spin–orbit shift, from two-component X2C with Boettger's screening, in a split-valence basis, with 30% exact and 70% non-collinear Slater exchange, whose spin part is scaled where a transition metal's spin would otherwise change. In tests that scaling itself lowered a state by up to 0.14 eV (2% of an ionisation energy), and which states had it isn't recorded. The shift can also miss much of a degenerate level's lowering, which matters most in small radicals of heavy metals. Adiabatic values and thresholds are for 0 K, with the same unscaled zero-point energies. Vertical ones have none. An affinity is positive where the anion lies below the neutral.", "neutrals_whose_search_was_refined_in_PBE0-D3(BJ)_in_dft": ["PtCl2"]}, "checks_against_measurements": ["On 24 measured vertical ionisation energies of transition metals' compounds (d⁰ and d¹⁰ halides and oxides, metallocenes and two carbonyls), ωB97M-V is off by a mean of 0.22 eV (2.3%), which passes the limit of 5% that was set beforehand, as do its trends. It had no case like this one, so this counts as unchecked.", "On 23 measured adiabatic ionisation energies of transition metals' compounds (small oxides, carbonyls, Cp compounds and three monofluorides), ωB97M-V is off by a mean of 0.22 eV (2.9%), which passes the limit of 5% that was set beforehand, as do its trends. It had no case like this one, so this counts as unchecked.", "On 36 measured adiabatic electron affinities of transition metals' compounds (mostly oxides and carbonyls, with only two halides), ωB97M-V is off by a mean of 0.20 eV (9.8%), which passes the limit of 12% that was set beforehand, as do its trends. It had no case like this one, so this counts as unchecked.", "On 14 measured vertical detachment energies (two thirds of them of metal halides' closed-shell anions), ωB97M-V is off by a mean of 0.13 eV (2.7%), but that is too few to judge. It gave no value for 1 more. Its mean signed error is -2.0%, and its largest is 0.22 eV. Its differences between related molecules are 17% off, and 5 of the 5 that are clearly not zero have the right sign. The other methods' mean errors are PBE0-D3(BJ) 11.1% on 14, r²SCAN-D4 15.0% on 14, B2GP-PLYP-D3(BJ) 5.4% on 14, CCSD(T) 1.2% on 14.", "On 16 measured thresholds of dissociative ionisation (of halomethanes, three hydrides and three carbonyls), ωB97M-V is off by a mean of 0.25 eV (2.1%), which passes the limit of 3% that was set beforehand, as do its trends. It had no case like this one, so this counts as unchecked.", "Vertical affinities and the other thresholds have no check of their own."], "check_of_the_search": "120 of these molecules, of up to 25 atoms, were drawn at random and calculated again from other starts, with twice the search. Of 63 main-group ones, 59 kept their ionisation energies and adiabatic affinity within 0.05 eV (about 0.5% of an ionisation energy), and in 1 a value changed by over 0.2 eV or only one search found the ion. Of 57 with a transition metal, 54 kept their ionisation energies and adiabatic affinity within 0.05 eV (about 0.5% of an ionisation energy), and in none a value changed by over 0.2 eV or only one search found the ion.", "check_in_a_second_code": "Psi4 1.11 repeated ωB97M-V's single points for 56 small molecules drawn at random, from its own first guess and with no search for the electronic state. Of 99 adiabatic ionisation energies and affinities, 88 agree within 0.02 eV (about 0.2% of an ionisation energy, or 1% of an affinity), and 9 differ by over 0.1 eV. In 8 of those Psi4's total energies are the higher, as they would be if it stopped in a higher state. The median difference is 0.3 meV. ", "doubts": ["Some of these results are doubtful; see the notes after them."], "ionisation": {"vertical_ionisation_energy": {"eV": {"ωB97M-V": 10.65, "PBE0-D3(BJ)": 10.42, "r²SCAN-D4": 10.15, "B2GP-PLYP-D3(BJ)": 10.59, "CCSD(T)": 10.42}, "agreement": "They agree on its sign, and span 0.50 eV (5% of ωB97M-V's)."}, "adiabatic_ionisation_energy": {"eV": {"ωB97M-V": 10.03, "PBE0-D3(BJ)": 9.82, "r²SCAN-D4": 9.59, "B2GP-PLYP-D3(BJ)": 9.78, "CCSD(T)": 9.78}, "agreement": "They agree on its sign, and span 0.44 eV (4% of ωB97M-V's).", "of_which_eV": {"zero-point": 0.02, "spin–orbit": 0.03}}, "the_ion's_relaxation_from_the_neutral's_structure_in_ωB97M-V_eV": -0.67, "the_orbital_that_is_emptied_in_ωB97M-V": {"percent_on": {"Cl 3p": 54, "Pt 5d": 34, "O 2p": 11}, "rms_radius_Å": 2.0, "without_that_electron_it_is_a": "doublet"}}, "attachment": {"vertical_electron_affinity": {"eV": {"ωB97M-V": 3.66, "PBE0-D3(BJ)": 3.45, "r²SCAN-D4": 3.23, "B2GP-PLYP-D3(BJ)": 3.48, "CCSD(T)": 3.59}, "agreement": "They agree on its sign, and span 0.43 eV (12% of ωB97M-V's).", "of_which_eV": {"spin–orbit": 0.1}}, "adiabatic_electron_affinity": {"eV": {"ωB97M-V": 3.89, "PBE0-D3(BJ)": 3.65, "r²SCAN-D4": 3.45, "B2GP-PLYP-D3(BJ)": 3.58, "CCSD(T)": 3.84}, "agreement": "They agree on its sign, and span 0.44 eV (11% of ωB97M-V's).", "of_which_eV": {"zero-point": 0.01, "spin–orbit": 0.13}}, "anion's_vertical_detachment_energy": {"eV": {"ωB97M-V": 4.16, "PBE0-D3(BJ)": 3.92, "r²SCAN-D4": 3.67, "B2GP-PLYP-D3(BJ)": 3.9, "CCSD(T)": 4.05}, "agreement": "They agree on its sign, and span 0.49 eV (12% of ωB97M-V's).", "of_which_eV": {"spin–orbit": 0.15}}, "the_ion's_relaxation_from_the_neutral's_structure_in_ωB97M-V_eV": -0.19, "the_extra_electron's_orbital_in_the_relaxed_anion_in_ωB97M-V": {"percent_on": {"O 2p": 63, "Pt 5d": 33}, "rms_radius_Å": 1.4, "without_that_electron_it_is_a": "triplet"}}, "breaking": {"a_threshold_is": "The least energy that an electron has to bring, for two parts at rest in their lowest forms. An ion can appear later than that, since no barrier or rate of breaking is calculated, and attachment happens only at the molecule's resonances, which aren't calculated either. A negative threshold means that the step gives out energy. To break a bond into neutrals or an ion pair, an electron usually has to excite the molecule first, which can take several eV more than the energy given. Only the breaks that are listed were calculated, and another, such as one within a ligand or the loss of H2 or HX, may need less.", "breaks": [{"parts": [{"species": "PtCl2", "name": "platinum dichloride", "spins": {"PtCl2": "triplet", "PtCl2⁺": "quartet", "PtCl2⁻": "doublet"}, "in_ωB97M-V_eV": {"adiabatic ionisation energy": 10.56, "adiabatic electron affinity": 3.62}}, {"species": "O", "name": "oxygen atom", "spins": {"O": "triplet", "O⁺": "quartet", "O⁻": "doublet"}, "in_ωB97M-V_eV": {"adiabatic ionisation energy": 13.79, "adiabatic electron affinity": 1.47}}], "thresholds": [{"bond dissociation energy at 0 K": "PtOCl2 → PtCl2 + O", "eV": {"ωB97M-V": 2.34, "PBE0-D3(BJ)": 2.52, "r²SCAN-D4": 2.94, "B2GP-PLYP-D3(BJ)": 2.58, "CCSD(T)": 2.49}, "agreement": "They agree on its sign, and span 0.60 eV (26% of ωB97M-V's).", "of_which_eV": {"zero-point": -0.06, "spin–orbit": -0.1}}, {"dissociative ionisation": "e⁻ + PtOCl2 → PtCl2⁺ + O + 2 e⁻", "eV": {"ωB97M-V": 12.9, "PBE0-D3(BJ)": 12.92, "r²SCAN-D4": 13.38, "B2GP-PLYP-D3(BJ)": 12.99, "CCSD(T)": 13.11}, "agreement": "They agree on its sign, and span 0.48 eV (4% of ωB97M-V's).", "of_which_eV": {"zero-point": -0.06, "spin–orbit": -0.06}, "dissociation_energy_of_PtOCl2⁺_into_these_in_ωB97M-V_eV": 2.87}, {"dissociative ionisation": "e⁻ + PtOCl2 → PtCl2 + O⁺ + 2 e⁻", "eV": {"ωB97M-V": 16.13, "PBE0-D3(BJ)": 16.35, "r²SCAN-D4": 16.62, "B2GP-PLYP-D3(BJ)": 16.23, "CCSD(T)": 15.99}, "agreement": "They agree on its sign, and span 0.63 eV (4% of ωB97M-V's).", "of_which_eV": {"zero-point": -0.06, "spin–orbit": -0.1}, "dissociation_energy_of_PtOCl2⁺_into_these_in_ωB97M-V_eV": 6.1}, {"dissociative attachment": "e⁻ + PtOCl2 → PtCl2⁻ + O", "eV": {"ωB97M-V": -1.28, "PBE0-D3(BJ)": -0.89, "r²SCAN-D4": -0.29, "B2GP-PLYP-D3(BJ)": -1.0, "CCSD(T)": -1.1}, "agreement": "They agree on its sign, and span 0.99 eV (77% of ωB97M-V's).", "of_which_eV": {"zero-point": -0.07, "spin–orbit": -0.15}, "dissociation_energy_of_PtOCl2⁻_into_these_in_ωB97M-V_eV": 2.61}, {"dissociative attachment": "e⁻ + PtOCl2 → PtCl2 + O⁻", "eV": {"ωB97M-V": 0.87, "PBE0-D3(BJ)": 1.16, "r²SCAN-D4": 1.45, "B2GP-PLYP-D3(BJ)": 1.21, "CCSD(T)": 1.1}, "agreement": "They agree on its sign, and span 0.58 eV (67% of ωB97M-V's).", "of_which_eV": {"zero-point": -0.06, "spin–orbit": -0.1}, "dissociation_energy_of_PtOCl2⁻_into_these_in_ωB97M-V_eV": 4.77}, {"ion pair": "e⁻ + PtOCl2 → PtCl2⁺ + O⁻ + e⁻", "eV": {"ωB97M-V": 11.44, "PBE0-D3(BJ)": 11.55, "r²SCAN-D4": 11.89, "B2GP-PLYP-D3(BJ)": 11.62, "CCSD(T)": 11.72}, "agreement": "They agree on its sign, and span 0.45 eV (4% of ωB97M-V's).", "of_which_eV": {"zero-point": -0.06, "spin–orbit": -0.06}}]}, {"parts": [{"species": "PtOCl", "name": "chlorooxoplatinum", "spins": {"PtOCl": "doublet", "PtOCl⁺": "triplet", "PtOCl⁻": "triplet"}, "in_ωB97M-V_eV": {"adiabatic ionisation energy": 10.53, "adiabatic electron affinity": 3.57}}, {"species": "Cl", "name": "chlorine atom", "spins": {"Cl": "doublet", "Cl⁺": "triplet", "Cl⁻": "singlet"}, "in_ωB97M-V_eV": {"adiabatic ionisation energy": 12.99, "adiabatic electron affinity": 3.59}}], "thresholds": [{"bond dissociation energy at 0 K": "PtOCl2 → PtOCl + Cl", "eV": {"ωB97M-V": 2.08, "PBE0-D3(BJ)": 2.22, "r²SCAN-D4": 2.33, "B2GP-PLYP-D3(BJ)": 2.19, "CCSD(T)": 1.97}, "agreement": "They agree on its sign, and span 0.36 eV (17% of ωB97M-V's).", "of_which_eV": {"zero-point": -0.04, "spin–orbit": -0.19}}, {"dissociative ionisation": "e⁻ + PtOCl2 → PtOCl⁺ + Cl + 2 e⁻", "eV": {"ωB97M-V": 12.61, "PBE0-D3(BJ)": 12.66, "r²SCAN-D4": 12.77, "B2GP-PLYP-D3(BJ)": 12.62, "CCSD(T)": 12.56}, "agreement": "They agree on its sign, and span 0.21 eV (2% of ωB97M-V's).", "of_which_eV": {"zero-point": -0.03, "spin–orbit": -0.07}, "dissociation_energy_of_PtOCl2⁺_into_these_in_ωB97M-V_eV": 2.58}, {"dissociative ionisation": "e⁻ + PtOCl2 → PtOCl + Cl⁺ + 2 e⁻", "eV": {"ωB97M-V": 15.06, "PBE0-D3(BJ)": 15.19, "r²SCAN-D4": 15.36, "B2GP-PLYP-D3(BJ)": 15.08, "CCSD(T)": 14.87}, "agreement": "They agree on its sign, and span 0.49 eV (3% of ωB97M-V's).", "of_which_eV": {"zero-point": -0.04, "spin–orbit": -0.16}, "dissociation_energy_of_PtOCl2⁺_into_these_in_ωB97M-V_eV": 5.03}, {"dissociative attachment": "e⁻ + PtOCl2 → PtOCl⁻ + Cl", "eV": {"ωB97M-V": -1.49, "PBE0-D3(BJ)": -1.26, "r²SCAN-D4": -1.05, "B2GP-PLYP-D3(BJ)": -1.57, "CCSD(T)": -1.56}, "agreement": "They agree on its sign, and span 0.52 eV (35% of ωB97M-V's).", "of_which_eV": {"zero-point": -0.03, "spin–orbit": 0.02}, "dissociation_energy_of_PtOCl2⁻_into_these_in_ωB97M-V_eV": 2.4}, {"dissociative attachment": "e⁻ + PtOCl2 → PtOCl + Cl⁻", "eV": {"ωB97M-V": -1.51, "PBE0-D3(BJ)": -1.3, "r²SCAN-D4": -1.24, "B2GP-PLYP-D3(BJ)": -1.32, "CCSD(T)": -1.56}, "agreement": "They agree on its sign, and span 0.32 eV (21% of ωB97M-V's).", "of_which_eV": {"zero-point": -0.04, "spin–orbit": -0.15}, "dissociation_energy_of_PtOCl2⁻_into_these_in_ωB97M-V_eV": 2.38}, {"ion pair": "e⁻ + PtOCl2 → PtOCl⁺ + Cl⁻ + e⁻", "eV": {"ωB97M-V": 9.02, "PBE0-D3(BJ)": 9.14, "r²SCAN-D4": 9.2, "B2GP-PLYP-D3(BJ)": 9.12, "CCSD(T)": 9.04}, "agreement": "They agree on its sign, and span 0.18 eV (2% of ωB97M-V's).", "of_which_eV": {"zero-point": -0.03, "spin–orbit": -0.03}}]}], "notes": ["In ωB97M-V the lowest dissociative ionisation here is e⁻ + PtOCl2 → PtOCl⁺ + Cl + 2 e⁻, at 12.61 eV. It's the lowest in the other methods too.", "In ωB97M-V the lowest dissociative attachment here is e⁻ + PtOCl2 → PtOCl + Cl⁻, at -1.51 eV. Another is lower in B2GP-PLYP-D3(BJ)."]}, "structures": [{"species": "PtOCl2", "spin": "triplet", "⟨S²⟩_in_ωB97M-V": 2.01, "spins_relaxed": ["singlet", "triplet", "quintet"], "electronic_energies_of_other_low_spins_over_this_one_eV": {"singlet": {"ωB97M-V": 0.1, "PBE0-D3(BJ)": 0.09, "r²SCAN-D4": 0.09, "B2GP-PLYP-D3(BJ)": -0.18, "note": "This is a mixture of spins (⟨S²⟩ is 0.41 in ωB97M-V), so the pure singlet's gap may differ much."}}, "starts_relaxed": {"by the learned potential": 42, "by DFT": 15}, "in_ωB97X-D3(BJ)": {"parts": [{"part": "Pt", "count": 1, "Hirshfeld_charge_e": 0.56, "Hirshfeld_spin": 0.82}, {"part": "O", "count": 1, "distances_Å": {"Pt–O": 1.717}, "Hirshfeld_charge_e": -0.12, "Hirshfeld_spin": 0.98}, {"part": "Cl", "count": 2, "distances_Å": {"Pt–Cl": 2.229}, "Hirshfeld_charge_e": -0.22, "Hirshfeld_spin": 0.1}], "angles_degrees": {"Cl–Pt–Cl": [148], "Cl–Pt–O": [106]}, "zero_point_energy_eV": 0.126, "harmonic_wavenumbers_cm⁻¹": "78 106 130 388 401 922", "atoms_Å": "Pt 0.000 0.000 0.000; O 1.456 -0.557 0.721; Cl -0.274 -1.223 -1.843; Cl -0.766 1.621 1.325"}}, {"species": "PtOCl2⁺", "spin": "doublet", "⟨S²⟩_in_ωB97M-V": 0.77, "spins_relaxed": ["doublet", "quartet", "sextet"], "starts_relaxed": {"by the learned potential": 44, "by DFT": 18}, "in_ωB97X-D3(BJ)": {"parts": [{"part": "Pt", "count": 1, "Hirshfeld_charge_e": 0.79, "Hirshfeld_spin": 0.34}, {"part": "O", "count": 1, "distances_Å": {"Pt–O": 1.679}, "Hirshfeld_charge_e": -0.01, "Hirshfeld_spin": 0.69}, {"part": "Cl", "count": 2, "distances_Å": {"Pt–Cl": 2.13}, "Hirshfeld_charge_e": 0.11, "Hirshfeld_spin": -0.02}], "angles_degrees": {"Cl–Pt–Cl": [116], "Cl–Pt–O": [122]}, "zero_point_energy_eV": 0.146, "harmonic_wavenumbers_cm⁻¹": "122 145 194 466 475 947", "atoms_Å": "Pt 0.000 0.000 0.000; O -1.075 -0.361 -1.238; Cl 0.596 -1.452 1.440; Cl 0.850 1.939 0.232"}}, {"species": "PtOCl2⁻", "spin": "doublet", "⟨S²⟩_in_ωB97M-V": 0.76, "spins_relaxed": ["doublet", "quartet"], "electronic_energies_of_other_low_spins_over_this_one_eV": {"quartet": {"ωB97M-V": 0.2, "PBE0-D3(BJ)": 0.15, "r²SCAN-D4": 0.06, "B2GP-PLYP-D3(BJ)": 0.1}}, "starts_relaxed": {"by the learned potential": 40, "by DFT": 17}, "in_ωB97X-D3(BJ)": {"parts": [{"part": "Pt", "count": 1, "Hirshfeld_charge_e": 0.21, "Hirshfeld_spin": 0.28}, {"part": "O", "count": 1, "distances_Å": {"Pt–O": 1.794}, "Hirshfeld_charge_e": -0.36, "Hirshfeld_spin": 0.67}, {"part": "Cl", "count": 2, "distances_Å": {"Pt–Cl": 2.295}, "Hirshfeld_charge_e": -0.42, "Hirshfeld_spin": 0.03}], "angles_degrees": {"Cl–Pt–Cl": [159], "Cl–Pt–O": [101]}, "zero_point_energy_eV": 0.112, "harmonic_wavenumbers_cm⁻¹": "104 116 141 333 338 769", "atoms_Å": "Pt 0.000 0.000 0.000; O 1.649 -0.393 0.587; Cl -0.154 -1.405 -1.809; Cl -0.630 1.588 1.533"}}], "notes_on_the_results": {"doubts": ["The methods disagree on the spin of PtOCl2: the singlet is lower in B2GP-PLYP-D3(BJ), by up to 0.18 eV. The relaxed PtOCl2 is taken as the triplet in every method.", "The methods disagree on the spin of PtOCl: the quartet is lower in ωB97M-V, by up to 0.03 eV. The relaxed PtOCl is taken as the doublet in every method.", "In ωB97M-V, PtOCl is a mixture of spins (⟨S²⟩ is 0.93, against 0.75 for a pure doublet), and no energy is corrected for that.", "In ωB97M-V, PtOCl2⁺ at the neutral's structure is a mixture of spins (⟨S²⟩ is 0.97, against 0.75 for a pure doublet), and no energy is corrected for that.", "The run of PtOCl2⁺ at the neutral's structure with spin–orbit coupling didn't converge in its own spin, so its values lack that shift."]}, "run_times": ["search over shapes, conformers and spins, with the learned potential OrbMol-v2, 2 runs (3 to 4 atoms): 15 to 16 s each on 4 vCPUs (AMD EPYC, Intel Xeon).", "ωB97X-D3(BJ) relaxations of a neutral species, with its vibrations, and its single points in four functionals and with spin–orbit coupling, and its ions at that structure, its Hartree–Fock orbitals and its dipole in small fields, in PySCF, 5 runs (1 to 4 atoms): 20 to 1,686 s each on 4 vCPUs (AMD EPYC).", "CCSD(T) in a quadruple-zeta basis, in PySCF, 6 runs (4 atoms): 732 to 1,815 s each on 16 vCPUs (AMD EPYC, Intel Xeon).", "search over the ions' shapes, conformers and spins, with the learned potential OrbMol-v2, 3 runs (3 to 4 atoms): 13 to 39 s each on 4 vCPUs (AMD EPYC, Intel Xeon).", "ωB97X-D3(BJ) relaxations of a cation, with its vibrations, and its single points in four functionals and with spin–orbit coupling, in PySCF, 5 runs (1 to 4 atoms): 7 to 1,111 s each on 4 vCPUs (AMD EPYC, Intel Xeon).", "ωB97X-D3(BJ) relaxations of an anion, with its vibrations, and its single points in four functionals and with spin–orbit coupling, in PySCF, 5 runs (1 to 4 atoms): 10 to 1,160 s each on 4 vCPUs (AMD EPYC, Intel Xeon).", "CCSD(T) in a quadruple-zeta basis, in PySCF, 12 runs (3 atoms): 249 to 597 s each on 8 vCPUs (AMD EPYC).", "CCSD(T) in a quadruple-zeta basis, in PySCF, 6 runs (1 atoms): 5 to 10 s each on 4 vCPUs (AMD EPYC)."]}